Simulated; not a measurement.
{"formula": "La2HfSe5", "space_group": "Pnma", "property": "lattice thermal conductivity", "of": {"temperature_K": 600}, "method": {"name": "the phonons' Boltzmann equation with three-phonon, four-phonon and isotope scattering, and wave-like tunnelling between branches, on forces from r²SCAN", "program": "The DFT code, phono3py 4.13 and FourPhonon 1.3, with our own scripts for the force constants", "known_error": "In our test of r²SCAN near 300 K on 44 crystals that are bonded in three dimensions, it lay typically 13% above single crystals' measured values and 50% above polycrystals', and one in ten was off by a factor of 2."}, "notes": ["The crystal is taken as perfectly ordered, and any mixing of its elements on one kind of site, as in a solid solution, would usually lower the conductivity, and greatly if their masses differ widely.", "The conductivity is a mean over directions, for the perfect lattice as it is at 0 K, whether or not that survives to this temperature.", "The force constants were fitted to the forces in 46 randomly displaced supercells, with Born charges found by perturbation theory with r²SCAN.", "The strongest bonds set the cubic forces' share, which says little of a loosely held atom.", "The carriers' medians are weighted by the heat that each mode carries, and that of the free path needn't be the product of the other two. These medians follow whichever modes still carry the heat, so more scattering can raise them.", "Branches are counted from the lowest at each wavevector.", "The phonons' mesh has 175 wavevectors, and a listed mode's share of the heat is that of all its equivalent wavevectors together. The modes nearest Γ also stand for the longer waves that the mesh misses, so their shares, and those of the lowest frequencies, depend on the mesh. The four-phonon rates are sampled at random, so the lifetime and share of a mode that is scattered mostly that way can be far off.", "Tunnelling between branches is in the conductivity, and is left out of the shares of the heat and of the medians.", "An element's sites are numbered in the order in which the structure lists them.", "Wavevectors q are in the reciprocal axes of the conventional cell.", "The values leave out spin–orbit coupling.", "The remaining notes are on the crystal's structure and ground state.", "The gap in r²SCAN is typically 20 to 30% too narrow, by our tests."], "values": {"conductivity_W_per_m_K": 0.78, "conductivity_by_axis_W_per_m_K": {"a": 0.61, "b": 0.96, "c": 0.79}, "isotopically_pure_conductivity_W_per_m_K": 0.79, "conductivity_in_100_nm_grains_W_per_m_K": 0.72, "conductivity_by_axis_within_one_100_nm_grain_W_per_m_K": {"a": 0.55, "b": 0.89, "c": 0.72}, "frequency_below_which_heat_is_carried_in_100_nm_grains_cm-1": {"50%": 41, "90%": 119}, "percent_of_heat_by_the_lowest_three_branches_in_100_nm_grains": 56, "lattice_thermal_diffusivity_mm2_per_s": 0.48, "isochoric_heat_capacity_MJ_per_m3_K": 1.64, "heat_carriers": {"median_free_path_nm": 7.1, "median_speed_km_per_s": 1.9, "median_lifetime_ps": 3.4, "percent_of_heat_capacity_that_carries_half_the_heat": 0.88}, "frequency_below_which_heat_is_carried_cm-1": {"50%": 37, "90%": 113}, "percent_of_heat_by_frequency_cm-1": {"0 to 20": 16, "20 to 40": 37, "40 to 60": 17, "60 to 80": 10, "80 to 100": 6, "100 to 120": 5, "120 to 140": 3, "140 to 160": 2, "over 160": 4}, "percent_of_heat_by_branch": {"1": 23, "2": 23, "3": 15, "4": 3, "5": 3, "6": 1, "7 to 96": 32}, "modes_that_carry_the_most_heat": [{"branch": 3, "at": "q = (0, 0, 1/7)", "equivalent_wavevectors": 2, "frequency_cm-1": 24, "speed_km_per_s": 3.8, "lifetime_ps": 10, "percent_of_heat": 3.0}, {"branch": 3, "at": "q = (1/5, 1/5, 0)", "equivalent_wavevectors": 4, "frequency_cm-1": 41, "speed_km_per_s": 3.9, "lifetime_ps": 4.7, "percent_of_heat": 3.0}, {"branch": 2, "at": "q = (1/5, 1/5, 1/7)", "equivalent_wavevectors": 8, "frequency_cm-1": 27, "speed_km_per_s": 2.3, "lifetime_ps": 6.6, "percent_of_heat": 2.5}, {"branch": 2, "at": "q = (1/5, 0, 0)", "equivalent_wavevectors": 2, "frequency_cm-1": 14, "speed_km_per_s": 2.5, "lifetime_ps": 22, "percent_of_heat": 2.3}, {"branch": 2, "at": "q = (0, 0, 1/7)", "equivalent_wavevectors": 2, "frequency_cm-1": 16, "speed_km_per_s": 2.6, "lifetime_ps": 17, "percent_of_heat": 2.3}, {"branch": 2, "at": "q = (1/5, 0, 1/7)", "equivalent_wavevectors": 4, "frequency_cm-1": 21, "speed_km_per_s": 2.5, "lifetime_ps": 11, "percent_of_heat": 2.3}, {"branch": 1, "at": "q = (0, 1/5, 0)", "equivalent_wavevectors": 2, "frequency_cm-1": 19, "speed_km_per_s": 2.4, "lifetime_ps": 13, "percent_of_heat": 2.1}, {"branch": 3, "at": "q = (0, 1/5, 0)", "equivalent_wavevectors": 2, "frequency_cm-1": 33, "speed_km_per_s": 3.7, "lifetime_ps": 5.5, "percent_of_heat": 2.0}], "heat_capacity_weighted_anharmonic_linewidth_percent_of_frequency": 3.9, "cubic_forces_at_classical_thermal_displacements_percent_of_harmonic": 22, "four_phonon_percent_of_heat_carrying_phonons_scattering": 16, "tunnelling_percent_of_conductivity": 37}, "structure": {"cell": {"a": 12.05, "b": 8.554, "c": 7.77}, "sites": [["La", "8d", 0.1723, -0.0001, 0.0561], ["Hf", "4c", 0.0086, 0.25, 0.5728], ["Se", "4c", 0.0057, 0.25, 0.9414], ["Se", "4c", 0.1898, 0.25, 0.3593], ["Se", "4c", 0.2929, 0.25, 0.8399], ["Se", "8d", 0.0741, 0.5351, 0.6756]], "relaxed_in": "r²SCAN", "starting_structure": "a calculated one from the Materials Project"}, "ground_state": {"method": "r²SCAN", "program": "dft", "energy_above_hull_meV_per_atom": 0, "magnetic_order": "none"}, "notes_on_the_results": {"notes": ["The conductivity would be 13% higher without four-phonon scattering, and unchanged in the relaxation-time approximation.", "Our own correction for the longest sound waves, which phono3py's mesh samples poorly, gives 9% of the conductivity.", "The grains' walls are taken to scatter every phonon. The conductivity in grains includes 0.29 W/(m K) of tunnelling, which was calculated again with the walls' scattering added to the modes' widths. The values by axis within one grain include tunnelling.", "Tunnelling isn't calculated again for the mean values without four-phonon scattering and with one isotope of each element, but is held at 0.29 W/(m K).", "By the fitted force constants, the lowest optical mode at Γ is 40 cm⁻¹, with 62% of its kinetic energy on La and 38% on Se (16% on Se4 and 13% on Se2); and the lowest mode of the waves that double the cell, at q = (1/2, 0, 0), is 24 cm⁻¹, moving the atoms mostly along c, with 43% of its kinetic energy on Se (18% on Se4), 40% on La and 17% on Hf. Under 40 cm⁻¹ the fit can be off by tens of cm⁻¹, and can hide a weak instability. A mode can be low because its atoms are heavy, so these shares needn't show which atom is held most loosely.", "A separate calculation of its harmonic spectrum, by frozen waves, found no imaginary mode at its own wavevectors."]}, "run_times": {"this_property": ["Drawing of randomly displaced supercells: 2 s on 4 vCPUs (AMD EPYC).", "r²SCAN single point, 50 runs: from 30 s (96 atoms, 4 k-points) to 6.4 min (160 atoms, 2×2×2 k-mesh) on 16 vCPUs, summing to 87 min.", "r²SCAN DFPT permittivity and Born charges with their ground state (32 atoms, 36 k-points, further k-points of its own for the field's response): 2.8 min on 16 vCPUs (AMD EPYC).", "phono3py and FourPhonon, phonon Boltzmann transport with three-phonon scattering and randomly sampled four-phonon processes, after a fit of force constants to given forces (32 atoms, 175 three-phonon q-points): 6.7 min on 16 vCPUs (AMD EPYC).", "Together these used 26 vCPU-hours."]}}